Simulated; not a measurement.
{"formula": "Na2CaHgSb2", "space_group": "Pmc2_1", "property": "band gap under pressure", "method": {"name": "r²SCAN+rVV10, from cells of slightly less and more volume with the shape and atoms relaxed, at 0 K", "program": "dft", "known_error": "In our tests of r²SCAN on nine mostly stiff crystals without moments, the gap's dE/d ln V was on average 1.0 eV from the measured one and its dE/dP 7 meV per GPa, though a soft crystal's error per GPa can be many times that."}, "notes": ["The remaining notes are on the crystal's structure and ground state.", "The ground state's two gaps alone don't show whether spin–orbit coupling has inverted the bands.", "With spin–orbit coupling a gap in r²SCAN+rVV10 is usually too narrow, unless the bands are inverted, so it needn't be nearer the real one than the gap without."], "caution": "Some of these results are doubtful; see the notes after them.", "structure": {"cell": {"a": 4.638, "b": 9.068, "c": 7.805}, "sites": [["Na", "2a", 0, 0.1727, 0], ["Na", "2b", 0.5, 0.076, 0.3187], ["Ca", "2a", 0, 0.4454, 0.378], ["Hg", "2b", 0.5, 0.3083, 0.7218], ["Sb", "2a", 0, 0.1544, 0.602], ["Sb", "2b", 0.5, 0.3802, 0.0962]], "relaxed_in": "r²SCAN+rVV10", "starting_structure": "a calculated one from the Alexandria database"}, "values": {"gap_slope_with_pressure_meV_per_GPa": 57.7, "gap_slope_with_log_volume_eV": -2.01, "least_direct_gap_slope_with_log_volume_eV": -2.07, "hydrostatic_bulk_modulus_GPa": 34.8}, "ground_state": {"method": "r²SCAN+rVV10", "program": "dft", "energy_above_hull_meV_per_atom": 0, "band_gap_eV": 0.26, "band_gap_with_spin_orbit_eV": 0.16, "magnetic_order": "none"}, "notes_on_the_results": {"notes": ["With 1% less and more volume (steps of 0.01 in ln V), and the shape and atoms relaxed, the pressure changes by +0.36 and −0.34 GPa, which is a bulk modulus of 34.8 GPa. Each 1% of volume changes a by 0.26%, b by 0.35% and c by 0.38%.", "The r²SCAN+rVV10 gap changes by +20 meV when squeezed and by −20 meV when stretched, so dE/d ln V is −2.01 eV and dE/dP is 57.7 meV per GPa.", "The least direct gap changes by +21 meV when squeezed and by −20 meV when stretched, so its dE/d ln V is −2.07 eV and its dE/dP is 59.5 meV per GPa.", "Spin–orbit coupling may invert the bands, and these values, which leave it out, could then be far off.", "The remaining notes are on the crystal's structure and ground state.", "In r²SCAN+rVV10, a gap as narrow as this crystal's is often half the real one, or less."]}, "run_times": {"this_property": ["r²SCAN+rVV10 relaxation in a fixed cell, 6 runs (12 atoms, 112 k-points): from 16 s (1 step) to 36 s (4 steps) on 16 vCPUs (Intel Xeon), summing to 3.0 min.", "r²SCAN+rVV10 single point with band energies, 3 runs (12 atoms, 72 k-points): from 28 s (bands at 102 k-points) to 33 s (bands at 87 k-points) on 16 vCPUs (Intel Xeon), summing to 90 s.", "Together these used 72 vCPU-minutes."]}}